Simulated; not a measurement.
{"formula": "C17H17N3O2", "space_group": "P-1", "property": "Bader charges", "method": {"name": "r²SCAN+rVV10, with Bader's analysis of the density", "program": "our DFT code", "known_error": "In our tests on over 100 crystals, our DFT code's and VASP's mean charges of an element differed by 0.01 e in the median, and by about 0.3 e at most, in perchlorates, where our DFT code's match a calculation with all the electrons."}, "notes": ["Sites are numbered by element in the order of the structure's list, and are given only where an element's atoms differ by 0.05 e or more.", "A Bader charge is not an oxidation state: in a salt it's usually smaller, and in an alloy it also counts how the atoms share the space.", "Our own script averages the atoms' charges, and gives any maximum of the density on a bond between two like atoms of a non-metal or metalloid to those atoms."], "caution": "The crystal's structure or ground state is in some doubt; see the notes after the results.", "structure": {"cell": {"a": 6.517, "b": 10.115, "c": 11.654, "alpha": 111.31, "beta": 95.67, "gamma": 99.25}, "sites": [["C", "2i", 0.0273, 0.248, 0.3647], ["C", "2i", 0.0205, 0.3456, 0.7235], ["C", "2i", 0.1142, 0.9293, 0.8542], ["C", "2i", 0.1627, 0.6059, 0.3063], ["C", "2i", 0.1998, 0.4793, 0.2252], ["C", "2i", 0.2419, 0.181, 0.6897], ["C", "2i", 0.2714, 0.0449, 0.6107], ["C", "2i", 0.2875, 0.7321, 0.7542], ["C", "2i", 0.3016, 0.605, 0.6528], ["C", "2i", 0.3751, 0.4131, 0.2356], ["C", "2i", 0.3867, 0.2848, 0.1366], ["C", "2i", 0.3994, 0.9269, 0.2602], ["C", "2i", 0.3968, 0.2636, 0.7958], ["C", "2i", 0.4286, 0.7919, 0.183], ["C", "2i", 0.4511, 0.7864, 0.8594], ["C", "2i", 0.4465, 0.9918, 0.6362], ["C", "2i", 0.4635, 0.5343, 0.6591], ["H", "2i", 0.0403, 0.0454, 0.1583], ["H", "2i", 0.0481, 0.7603, 0.5578], ["H", "2i", 0.1129, 0.3598, 0.3913], ["H", "2i", 0.0833, 0.4208, 0.1405], ["H", "2i", 0.1243, 0.4192, 0.8107], ["H", "2i", 0.1421, 0.1789, 0.3496], ["H", "2i", 0.1351, 0.913, 0.942], ["H", "2i", 0.1542, 0.9803, 0.5278], ["H", "2i", 0.181, 0.5609, 0.5702], ["H", "2i", 0.2344, 0.0225, 0.8611], ["H", "2i", 0.2727, 0.6748, 0.3916], ["H", "2i", 0.2579, 0.9627, 0.2401], ["H", "2i", 0.2636, 0.242, 0.0547], ["H", "2i", 0.3876, 0.3698, 0.8606], ["H", "2i", 0.4488, 0.8841, 0.9384], ["H", "2i", 0.4644, 0.8864, 0.5733], ["H", "2i", 0.4661, 0.4363, 0.58], ["O", "2i", 0.1121, 0.7546, 0.0558], ["O", "2i", 0.282, 0.5801, 0.0123], ["N", "2i", 0.0599, 0.2225, 0.6541], ["N", "2i", 0.1231, 0.7984, 0.7502], ["N", "2i", 0.2636, 0.7025, 0.0763]], "relaxed_in": "r²SCAN+rVV10", "starting_structure": "a measured one from the Crystallography Open Database"}, "values": {"mean_charges_e": {"C": 0.13, "H": 0.06, "O": -0.5, "N": -0.73}, "charges_of_unlike_sites_e": {"C1": 0.35, "C2": 0.67, "C3": 0.35, "C4": -0.04, "C5": -0.05, "C6": 0.45, "C7": -0.05, "C8": 0.49, "C9": -0.04, "C10": 0.01, "C11": -0.04, "C12": 0.0, "C13": -0.01, "C14": 0.21, "C15": -0.04, "C16": -0.01, "C17": -0.04, "H1": 0.04, "H2": 0.06, "H3": 0.03, "H4": 0.09, "H5": 0.08, "H6": 0.03, "H7": 0.05, "H8": 0.11, "H9": 0.04, "H10": 0.03, "H11": 0.03, "H12": 0.08, "H13": 0.06, "H14": 0.13, "H15": 0.03, "H16": 0.05, "H17": 0.05, "N1": -1.29, "N2": -1.26, "N3": 0.36}, "mean_basin_volumes_Å3": {"C": 10.2, "H": 6.3, "O": 16.2, "N": 11.3}}, "ground_state": {"method": "r²SCAN+rVV10", "program": "our DFT code", "energy_above_hull_meV_per_atom": 280, "magnetic_order": "none"}, "notes_on_the_results": {"notes": ["The remaining notes are on the crystal's structure and ground state.", "Its volume ends 8% smaller than in the measured structure from which it began. The calculation leaves out thermal and zero-point expansion.", "In our tests on crystals of molecules, so narrow a gap in r²SCAN+rVV10 was typically 25 to 40% narrower than HSE06's, which may itself be too narrow."]}, "run_times": {"this_property": ["Our DFT code, r²SCAN+rVV10 single point with Bader charges (78 atoms, 72 k-points): 71 s on 16 vCPUs (Intel Xeon)."]}}